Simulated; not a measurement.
{"formula": "Se", "space_group": "P3_121", "property": "point defect", "of": {"defect": "I on Se's site"}, "method": {"name": "r²SCAN+rVV10 supercell at one k-point, searched from several starting structures in PBEsol, corrected for its size, and set against HSE06's band edges", "program": "VASP 6.6.1, with our DFT code for the band edges and the permittivity, and pydefect 0.10.1 for the correction", "known_error": "Twenty donors' levels were 0.15 eV from measured ones on average, but the seven deeper than 0.1 eV were 0.4 off and the worst 1.4; formation energies were 0.5 eV off for Schottky and Frenkel pairs, nearly all in halides, and a like calculation of neutral oxygen vacancies was 0.8 eV off."}, "notes": ["Charges from +1 to −3 were calculated, in a supercell of 54 atoms whose images lie 12.5 Å apart. There, at one mean-value k-point, away from Γ, VASP relaxed 18 defect structures with PBEsol, and then, with r²SCAN+rVV10, the best at each charge that the defect held. A relaxation stops, often at its first step in the second functional, once it is predicted to gain under 4 meV more in the first or 8 meV in the second, and that gain is counted. One that runs out of steps may have up to 50 meV left. The size correction (after Kumagai and Oba) uses a static permittivity of 9.9 to 15.6 by axis.", "Only the nearest neighbours are listed, so longer bonds may be left out."], "caution": "Some of these results are doubtful; see the notes after them.", "values": {"stable_charges": null, "transition_levels": null, "formation_energy_with_fermi_level_at_valence_band_top_eV": null, "formation_energy_with_fermi_level_in_mid_gap_eV": null}, "structure": {"cell": {"a": 4.299, "c": 5.036}, "sites": [["Se", "3a", 0.2282, 0, "1/3"]], "relaxed_in": "r²SCAN+rVV10", "starting_structure": "a measured one from the Crystallography Open Database"}, "ground_state": {"method": "r²SCAN+rVV10", "program": "our DFT code", "energy_above_hull_meV_per_atom": 0, "magnetic_order": "none"}, "notes_on_the_results": {"notes": ["The band edges are HSE06's, by our DFT code, 1.6 eV apart. Aligned by the mean electrostatic potential, HSE06's valence-band top lies 0.20 eV below r²SCAN+rVV10's, and its conduction-band bottom 0.31 eV above r²SCAN+rVV10's, whose gap is 1.06 eV with the supercell's settings. Unless it is said below, a deep level stays put while those edges move, so its depth changes by that edge's shift.", "The defect's levels aren't settled, since at a charge of −2 and −3 the whole cell rearranged. Started from the same rearrangement, the perfect supercell gains nothing that matters in PBEsol, so the rearrangement is the defect's own, and reaches too far for this cell.", "The study goes on without counting those runs of the defect, so none of the numbers below is settled. That leaves no calculated state at a charge of −3, though one there may be stable. It may lie far lower, so any formation energy below may be far too high, and any charge beyond those that were calculated is a guess. As the Fermi level rises through the gap, the defect's charge goes from +1 to 0, then −1. (+1/0) lies 0.73 eV above the valence-band top and 0.84 eV below the conduction-band bottom. (0/−1) lies 0.78 eV above the valence-band top and 0.79 eV below the conduction-band bottom. A missing state could only deepen the donor level.", "At a charge of +1, it has 2 Se at 2.77 to 2.82 Å, where Se had 2 Se at 2.39 Å. At a charge of 0, with one unpaired electron and 52% of the atoms' spin on one Se, it has 1 Se at 2.62 Å, where Se had 2 Se at 2.39 Å (of which 1 Se is now 3.23 Å away), and lies 0.3 Å off the site. At a charge of −1, it has 1 Se at 2.67 Å, where Se had 2 Se at 2.39 Å (of which 1 Se is now 3.52 Å away), and lies 0.4 Å off the site, and one Se atom has moved 1.6 Å away from the defect's site.", "Formation energy, not settled: 2.13 eV with the Fermi level in mid-gap (1.40 eV at the valence-band top and 1.35 eV at the conduction-band bottom), under the conditions of growth that favour the defect most, with chemical potentials, counted from the elements at 0 K, of −1.06 eV for I and 0.00 eV for Se, in equilibrium with I₂ gas at 1000 K and 1 bar.", "At a charge of 0 the defect can capture an electron from the conduction-band bottom, which frees 0.79 eV. Its luminescence isn't settled, since its levels aren't, so these numbers are only for information. The atoms then move, by 18.0 amu^½ Å in mass-weighted distance, and give 0.61 eV to phonons, so the emission peaks at 0.18 eV. By the forces that set off that motion, the phonons' mean energy is 8 meV, and so the Huang–Rhys factor is 75. That makes the band 0.17 eV wide at half its height in the cold, and 0.42 eV at 300 K. The two states' parabolas cross 0.01 eV up, which is the classical barrier to capture without light. Any error in HSE06's gap passes into these energies.", "At a charge of −2 and −3 at least one starting structure didn't settle, or rearranged the whole cell, and is left out.", "These further numbers aren't settled. States at a charge of −2 and −3 aren't counted, since the whole cell rearranged. If they are counted, then by r²SCAN+rVV10's own states, at +1, 0, −1, −2 and −3, the uncounted state at a charge of −2 misses being stable by 0.03 eV, and the uncounted state at a charge of −3 misses being stable by 0.02 eV.", "The remaining notes are on the crystal's structure and ground state.", "At its size, the gap in r²SCAN+rVV10 is typically 20 to 40% too narrow, by our tests, and can be under half the real one."]}, "run_times": {"this_property": ["Our DFT code, r²SCAN single point, 2 runs (3 atoms): 6 s (135 k-points) and 7 s (486 k-points) on 4 vCPUs (AMD EPYC).", "Our DFT code, r²SCAN single point with band energies, 6 runs (3 atoms): from 5 s (135 k-points, bands at 32 k-points) to 8 s (135 k-points, bands at 106 k-points) on 4 vCPUs (AMD EPYC), summing to 39 s.", "Our DFT code, HSE06 single point with band energies (3 atoms, 243 k-points, bands at 5 k-points): 43 s on 16 vCPUs (AMD EPYC).", "Our DFT code, r²SCAN DFPT Γ-point phonons, permittivity and Born charges with their ground state (3 atoms, 288 k-points, 12×12×12 k-mesh for the density and further k-points of its own for the field's response): 79 s on 4 vCPUs (AMD EPYC).", "pydefect, finite-size charge corrections, 23 runs: 2 to 3 s each on 4 vCPUs, summing to 58 s.", "Its runs, timed or not, include those on the perfect crystal, and any on an element, but not those behind its hull of competing phases."]}}